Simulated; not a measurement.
{"formula": "RbCuMgTe2", "space_group": "Cmme", "property": "refractive index and optical absorption", "method": {"name": "r²SCAN+rVV10 by independent particles, moved to HSE06's gap, without excitons, local fields, phonons or spin–orbit coupling", "program": "dft", "known_error": "In our tests on 54 crystals with direct gaps over 1.2 eV, it missed the refractive index measured below the gap by 3% on average, while Abbe numbers were about a quarter too high, and absorption near the edge was often only half the measured."}, "notes": ["If p, d or f levels of Te form a band edge, spin–orbit coupling mixes them, which can brighten a weak or forbidden transition, though not one that parity forbids, and can shrink the spread between polarisations.", "The onsets share the error of HSE06's gap. In our tests on 80 compounds of Cu or Ag, HSE06 missed the measured gap by 0.35 eV on average, and was usually too narrow.", "The remaining notes are on the crystal's structure and ground state.", "r²SCAN+rVV10 puts Cu's and Ag's filled d levels too high, so such a compound's gap is typically 0.6 to 1.1 eV too narrow, and can close."], "caution": "Some of these results are doubtful; see the notes after them.", "structure": {"cell": {"a": 6.644, "b": 15.23, "c": 6.335}, "sites": [["Rb", "4g", 0, 0.25, 0.2357], ["Cu", "4c", 0, 0, 0], ["Mg", "4b", 0.25, 0, 0.5], ["Te", "8m", 0, 0.114, 0.7315]], "relaxed_in": "r²SCAN+rVV10", "starting_structure": "a guess, made by putting other elements into a known structure and scaling its cell"}, "values": {"refractive_index_at_long_wavelengths": 2.27, "electronic_permittivity": 5.14, "refractive_index_at_589_nm": 2.41, "refractive_index_at_589_nm_by_polarisation": {"along a": 2.38, "along b": 2.42, "along c": 2.42}, "birefringence_at_long_wavelengths": 0.05, "birefringence_at_589_nm": 0.044, "abbe_number": 12, "onset_of_direct_absorption_at_1_per_μm_eV": 3.25, "onset_above_band_gap_eV": 0.31, "onset_of_direct_absorption_at_10_per_μm_eV": 3.86, "direct_absorption_at_589_nm_per_μm": 0, "efficiency_of_an_ideal_solar_cell_0.5_μm_thick_by_direct_absorption_percent": 2.4}, "ground_state": {"method": "r²SCAN+rVV10", "program": "dft", "energy_above_hull_meV_per_atom": 81, "magnetic_order": "none"}, "notes_on_the_results": {"notes": ["Every transition is moved up by 0.77 eV, which makes the least direct gap 3.11 eV, as in HSE06. The band gap in HSE06 is 2.93 eV, and without phonons nothing is absorbed between the two.", "The transition across r²SCAN+rVV10's least direct gap, at Γ, is weak: its Kane energy 2|p|²/m is 0.19 eV, as a mean over polarisations (0.00 along a, 0.57 along b and 0.00 along c). The first transition at that point whose mean Kane energy is 1 eV or more lies 0.77 eV higher.", "Some polarisation reaches 1 per μm at 3.20 eV, and at 3.43 eV all of them do, a spread of 0.23 eV. By axis, it is first reached at 3.26 eV along a, 3.43 eV along b and 3.20 eV along c.", "Up to 10 eV, the mean ε₂, smoothed by 0.1 eV, has peaks of 8.7 at 5.1 eV and 8.9 at 6.2 eV.", "Sunlight (AM1.5G) offers 2.2 mA/cm² above the band gap of 2.93 eV, of which a film 500 nm thick on a mirror, with no reflection at its front, absorbs 1.0 by direct transitions. With only the radiative loss of a perfect absorber with that gap, a film's efficiency would be 2.4%.", "Spin–orbit coupling, which is left out, narrows the least direct gap by 0.13 eV, and may move the onsets by as much."]}, "run_times": {"this_property": ["HSE06 single point with band energies (10 atoms, 36 k-points, bands at 4 k-points): 52 s on 16 vCPUs (Intel Xeon).", "r²SCAN+rVV10 single point with independent-particle optics (10 atoms, 75 k-points, 126 bands, k·p interpolation between the k-points): 1.9 min on 4 vCPUs (Intel Xeon).", "r²SCAN+rVV10 single point with independent-particle optics (10 atoms, 75 k-points, 1 k-point for the optics, 20 empty bands): 51 s on 4 vCPUs (Intel Xeon).", "Together these used 25 vCPU-minutes."]}}